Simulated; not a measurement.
{"formula": "CaAlSiN3", "space_group": "Cc", "property": "relaxed structure and ground state", "method": {"name": "r²SCAN+rVV10", "program": "dft", "in_general": "The crystal is relaxed with density functional theory in a plane-wave PAW code, using r²SCAN+rVV10, with spin. That is r²SCAN, a meta-GGA functional, with the nonlocal rVV10 term for dispersion forces. DFT starts from a learned potential's guess (PET-MAD or PET-OMat) where that lies near the starting structure, and from the starting structure too where the guess goes far. A few collinear magnetic orders are tried wherever a moment survives, and the relaxation keeps the starting symmetry unless such an order lowers it. All this is at 0 K, for perfectly ordered crystals, without zero-point energy, spin–orbit coupling or a Hubbard U.", "caveats": ["Al and Si are usually mixed on one site. Here they are ordered, in Cc."]}, "structure": {"cell": {"a": 9.836, "b": 5.639, "c": 5.033, "beta": 90.13}, "sites": [["Ca", "4a", 0, 0.1872, 0], ["Al", "4a", 0.1765, 0.3405, 0.4679], ["Si", "4a", 0.3279, 0.1571, 0.9728], ["N", "4a", -0.005, 0.253, 0.5077], ["N", "4a", 0.2163, 0.3605, 0.1049], ["N", "4a", 0.2922, 0.1157, 0.6309]], "relaxed_in": "r²SCAN+rVV10", "starting_structure": "a guess, made by putting its elements into the structure of NaSi2N3 from the Materials Project", "before_relaxation": {"space_group": "Cc", "cell": {"a": 9.791, "b": 5.683, "c": 5.047, "beta": 90}, "sites": [["Ca", "4a", 0, 0.1641, 0], ["Al", "4a", 0.1707, 0.3461, 0.4715], ["Si", "4a", 0.3293, 0.1539, 0.9715], ["N", "4a", 0, 0.2733, 0.5141], ["N", "4a", 0.2191, 0.3747, 0.124], ["N", "4a", 0.2809, 0.1253, 0.624]]}}, "values": {"volume_Å3_per_atom": 11.63, "density_g_per_cm3": 3.26, "formation_energy_eV_per_atom": -1.584, "cohesive_energy_eV_per_atom": 5.78, "band_gap_eV": 3.79, "least_direct_gap_eV": 3.81, "magnetic_order": "none"}, "notes_on_the_results": {"notes": ["Relaxed CaAlSiN₃: space group Cc, 12 atoms in the primitive cell, 11.63 Å³ per atom, 3.26 g/cm³", "Neighbours: Ca has 6 N (5 at 2.40 to 2.58 and 1 at 3.16 Å), 1 Al at 3.05 Å and 4 Si at 3.05 to 3.26 Å [4 more N at 3.39 to 3.45 Å]. Al has 4 N (2 at 1.86, 1 at 1.87 and 1 at 1.89 Å) [AlN₄ tetrahedron, angles 105 to 114°]. Si has 4 N (1 at 1.72, 1 at 1.73 and 2 at 1.77 Å) [SiN₄ tetrahedron, angles 106 to 114°]. N1 has 1 Si at 1.73 Å, 1 Al at 1.86 Å (Si–N–Al 145°) and 4 Ca (3 at 2.48 to 2.58 and 1 at 3.16 Å). N2 has 1 Si at 1.72 Å, 2 Al at 1.86 and 1.87 Å and 1 Ca at 2.40 Å. N3 has 2 Si at 1.77 Å, 1 Al at 1.89 Å and 1 Ca at 2.42 Å. The shortest Si–Si distance is 3.08 Å, Al–Si 3.08 Å, Al–Al 3.09 Å and Ca–Ca 3.28 Å.", "Formation energy: −1.584 eV per atom, from fcc Ca (space group Fm-3m), fcc Al (space group Fm-3m), Si (space group Fd-3m) and N₂ molecules.", "Magnetism: no moments survive from a start with parallel spins.", "Band gap (r²SCAN+rVV10): 3.79 eV, indirect, from a point near k = (0, 0, 0.17) to Γ. At their nearest, the two edges' k-points lie 0.21 Å⁻¹ apart. The least direct gap is 3.81 eV, at Γ. Here k is in the reciprocal axes of the conventional cell."]}, "run_times": {"this_calculation": ["The learned potential PET-MAD, first guess at the structure, which DFT may not use (12 atoms): 11 s on 4 vCPUs (AMD EPYC).", "r²SCAN+rVV10 single point (12 atoms, 72 k-points, spin-polarised): 11 s on 4 vCPUs (AMD EPYC).", "r²SCAN+rVV10 single point (12 atoms, 256 k-points): 5 s on 16 vCPUs (AMD EPYC).", "r²SCAN+rVV10 relaxation (12 atoms, 72 k-points, 5 steps): 5 s on 16 vCPUs (AMD EPYC).", "r²SCAN+rVV10 single point with band energies (12 atoms, 72 k-points, bands at 122 k-points): 9 s on 16 vCPUs (AMD EPYC).", "r²SCAN+rVV10 single point with band energies (12 atoms, 72 k-points, bands at 15 k-points): 6 s on 4 vCPUs (AMD EPYC).", "Together these used 6.9 vCPU-minutes."]}}